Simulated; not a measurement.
{"formula": "YZr", "space_group": "Pbcm", "property": "magnetic moments under pressure", "method": {"name": "r²SCAN, from cells of slightly less and more volume with the shape and atoms relaxed, at 0 K", "program": "dft", "known_error": "In our tests of r²SCAN on three strongly magnetic metals, the net moment's fall with pressure was within 12% of the measured one in two of them, but three times too small in YFe₂, and in 29 crystals whose d ln m/d ln V was 1 or more, another meta-GGA found no magnetic order in half, and typically differed by a factor of two in the rest."}, "caution": "Some of these results are doubtful; see the notes after them.", "structure": {"cell": {"a": 7.722, "b": 5.608, "c": 5.26}, "sites": [["Y", "4d", 0.1574, 0.0279, 0.25], ["Zr", "4d", 0.4129, 0.5771, 0.25]], "relaxed_in": "r²SCAN", "starting_structure": "a calculated one from the Open Quantum Materials Database"}, "values": {"log_moment_slope_with_log_volume": null, "hydrostatic_bulk_modulus_GPa": 51.4}, "ground_state": {"method": "r²SCAN", "program": "dft", "energy_above_hull_meV_per_atom": 64, "magnetic_order": "ferromagnetic"}, "notes_on_the_results": {"notes": ["With 2% less and more volume (steps of 0.02 in ln V), and the shape and atoms relaxed, in the same magnetic order, the pressure changes by +1.06 and −1.00 GPa, which is a bulk modulus of 51.4 GPa. Each 1% of volume changes a by 0.66%, b by 0.19% and c by 0.15%.", "The integral of the spin density's size, which is 0.19 μB per atom, changes by −2.83% when squeezed and by +1.47% when stretched. Those make no single slope, as where the spin state changes. The squeezed side alone gives a d ln m/d ln V of 1.42 and the stretched side 0.73, and neither counts as a result.", "The remaining notes are on the crystal's structure and ground state.", "Learned potentials relaxed some other structures of this formula and put them higher, and DFT didn't calculate them, so one may still be lower.", "DFT often gives a metal weak moments that the real one lacks, so this one's may not be real."]}, "run_times": {"this_property": ["r²SCAN relaxation in a fixed cell, 8 runs (8 atoms, 392 k-points, spin-polarised): from 27 s (1 step) to 61 s (4 steps) on 16 vCPUs (Intel Xeon), summing to 5.4 min."]}}